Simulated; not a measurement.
{"property": "hyperfine couplings of a paramagnetic defect, as ESR and ENDOR would see them", "host": "α-Al₂O₃", "formula": "Al2O3", "defect": "Hf on a site of Al next to a vacancy of Al", "symbol": "Hf_Al–v_Al", "charge": 1, "spin_S": "3/2", "method": "Every coupling is calculated by DFT, and not measured, in the plane-wave PAW program VASP 6.6.1 (a patched build), with the tensors as in Szász, Hornos, Marsman and Gali (Phys. Rev. B 88, 075202). Each is under its method's name: the screened hybrid HSE06; DD-PBE0, an unscreened hybrid with a share of 1/ε∞ = 0.322 of exact exchange (with ε∞ from r²SCAN in our DFT code); the meta-GGA r²SCAN; or the GGA PBEsol. With less exact exchange a trapped carrier tends to spread further. The cell has 190 sites, on r²SCAN's lattice from our DFT code, with the Γ point alone, a cutoff of 400 eV and the PAW files Al_GW, Hf_sv and O. The starting structure and the spin came from an earlier search over sites, shapes and spins, in r²SCAN and HSE06 in our DFT code. HSE06 relaxed it at that spin, aiming at forces under 0.05 eV/Å. Each method was then made self-consistent at that one structure and spin, from HSE06's orbitals. The contact term includes VASP's perturbative term for the core's polarisation at O, which VASP finds with a GGA's potential in every method. It leaves out the frozen core's polarisation at Al and Hf. No quadrupole coupling is given for Hf, as the field gradient there depends too much on the PAW file or on spin–orbit coupling. No zero-field splitting is given, since this method can't give one for spins on heavier atoms or on separate anions. The calculation is scalar-relativistic, with no spin–orbit coupling, and so has no g shift and no orbital term. It has no vibrations either. Nuclear spins, moments and abundances are from EasySpin's table, after Stone (IAEA INDC(NDS)-0658 and 0650).", "lab_check": "For nuclei other than transition-metal guests' own, the method passed its check against 73 measured couplings of 45 centres: HSE06's median error in a coupling's size was 7%, with 65 within 30%. DD-PBE0's was 7%, r²SCAN's 10% and PBEsol's 19%. HSE06's median error in 16 measured quadrupole couplings' sizes was 8%, and 58 of 71 centres had the point group of their source's model. Signs weren't checked, and many of the measured values were read from abstracts or from others' tables. Another 8 measured centres have no finished calculation.", "known_error": "In tests in HSE06 on a few centres, the largest coupling of the atom with the most spin changed by up to 7% in a cell twice as large (5 centres, in SiC, AlN, Si₃N₄ and HfO₂), by up to 3% with a higher cutoff and finer grids (9 centres), and by under 1% when relaxed further (10). In the first two of those tests, weaker couplings changed by up to 11% and 6%. All of those were at the Γ point. For five more centres in smaller cells of InGaZnO₄, In₂O₃ and ZnO, three of them at a mean-value point, the higher cutoff and finer grids changed none by over 4%. In narrower gaps the spin reaches further, and the errors are larger: for Se⁺ in Si, in PBEsol, 512 sites on a mesh changed the nearest Si's coupling by about 20%, and a weaker one by over a factor of two. Each PAW file was tested on a few small radicals or free ions, against all-electron X2C in PySCF in the same functional, with the coupling's operator by our own code. Each isotope below has VASP's error in a for the worst test with s-like spin, and for the worst with pure p or d spin, whose a comes from polarisation alone, where there was such a test. Those errors are percentages of the all-electron HSE06 value, and a positive one lies on the side away from zero. With p or d spin, much of r²SCAN's and PBEsol's difference from HSE06 in a is this error in the core's treatment, so b and the atoms' spins compare the functionals more fairly. The field gradients weren't tested in that way. Quadrupole couplings of B, Zn, Ga, Ge and In may be somewhat off. Searching 61 defects again, with three times the random moves, found a lower state at 7 of their 183 stable charges (4%).", "definitions": "Couplings are for H = S·A·I, with the state's whole spin S, and include the sign of the isotope's magnetic moment. The isotropic part a is the contact term. The axial part b is half of the dipolar principal value of largest size, so an axial tensor has a + 2b along its axis and a − b across it. At g = 2, 28.0 MHz splits a line by 1 mT. Vzz is the electric field gradient's principal value of largest size, and η is |Vxx − Vyy|/|Vzz|. In the methods other than HSE06, b and Vzz are from the principal values whose axes lie nearest to HSE06's. An atom's spin is the net spin, in electrons, of all the space that is nearer to it than to any other atom, so a vacancy's is shared among its neighbours. The parts by angular momentum are those within its PAW sphere, which misses much of a diffuse orbital and can take in some of a neighbour's. Places are in Å from the defect's middle. They and the axes are in the Cartesian frame of the primitive cell below. A small v is a vacancy.", "notes": ["Another state, with Sz = 1/2, was relaxed too, and in HSE06 lies 0.00 eV above this one, which is too close to tell which is the ground state. That one has opposed spins, and so is a mixture of spin states, whose own energies usually lie further apart.", "The quadrupole coupling of Al may be somewhat too small, through its PAW file."], "structure_in_HSE06": {"in_words": "One Hf lies 0.30 Å from a 6-fold site of Al, with 6 O at 1.92 to 2.25 Å. A 6-fold site of Al is empty, 2.50 Å from the Hf.", "atoms_as_element_x_y_z_spin": ["Hf 0.01 -1.22 0.26 0.00", "O -0.93 0.14 1.23 0.02", "O 0.75 -0.28 -1.29 0.02", "O 1.77 -1.63 1.11 0.00", "O 1.01 2.77 -1.12 0.80", "O 1.46 1.19 1.18 0.02", "O -1.89 1.34 -1.12 0.80", "O -1.53 -1.54 -1.15 0.00", "O -0.96 -2.92 1.08 0.00", "O 0.76 -2.82 -1.15 0.00", "O -0.87 2.65 1.29 0.74"]}, "spin_on_all_atoms_by_element": {"HSE06": {"Al": -0.05, "Hf": 0.0, "O": 3.05}, "DD-PBE0": {"Al": -0.05, "Hf": 0.0, "O": 3.05}, "r²SCAN": {"Al": -0.04, "Hf": 0.0, "O": 3.04}, "PBEsol": {"Al": -0.02, "Hf": 0.0, "O": 3.02}}, "isotopes": {"¹⁷⁷Hf": {"I": "7/2", "γ/2π_MHz/T": 1.728, "Q_barn": 3.37, "natural_abundance_percent": 18.6, "tests_on_radicals": {"with pure d spin": "none", "with s-like spin": {"all_electron_a_in_HSE06_MHz": 511, "VASP's_error_percent": {"HSE06": 10, "r²SCAN": 10, "PBEsol": 12}}, "VASP's_error_in_b_in_HSE06_percent": -7}}, "¹⁷O": {"I": "5/2", "γ/2π_MHz/T": -5.774, "Q_barn": -0.0256, "natural_abundance_percent": 0.038, "tests_on_radicals": {"with s-like spin": {"all_electron_a_in_HSE06_MHz": -275, "VASP's_error_percent": {"HSE06": 3, "r²SCAN": 15, "PBEsol": 6}}, "with pure p spin": {"all_electron_a_in_HSE06_MHz": -58.8, "VASP's_error_percent": {"HSE06": 5, "r²SCAN": 69, "PBEsol": 19}}, "VASP's_error_in_b_in_HSE06_percent": 2}}, "²⁷Al": {"I": "5/2", "γ/2π_MHz/T": 11.103, "Q_barn": 0.1466, "natural_abundance_percent": 100.0, "tests_on_radicals": {"with s-like spin": {"all_electron_a_in_HSE06_MHz": 640, "VASP's_error_percent": {"HSE06": -1, "r²SCAN": -5, "PBEsol": 0}}, "with pure p spin": {"all_electron_a_in_HSE06_MHz": -118, "VASP's_error_percent": {"HSE06": 4, "r²SCAN": 11, "PBEsol": -4}}, "VASP's_error_in_b_in_HSE06_percent": 0}}}, "about_the_shells": "No symmetry was imposed on the runs. The approximate point group has those of the crystal's operations that keep the nearby atoms within 0.07 Å (0.2 Å in a flexible network, if its bonds match), and the main spins and their couplings within 15%, in HSE06 or on a mesh if one was run. Spins and tensors are averaged over it, since the supercell and its k-point often have less symmetry than the defect. Where they split like nuclei by more than that, the group found is too low. A shell is the nuclei of one element that lie about as far from the defect's middle and whose principal values match within about 5% of the largest, by symmetry or by chance. Its values are their mean, and its place, neighbours and axis are those of one of them. Only the defect's own atoms, those with the most spin and the most strongly coupled are given, and none that lies nearly as close to the defect's image in the next cell. The values are for one frozen structure, whose spin can be gathered on fewer atoms than ESR finds. A real centre that hops or tunnels between like distortions shows their average, and one on another of the host's sites may differ.", "approximate_point_group": "C1", "shells": [{"nucleus": "¹⁷⁷Hf", "count": 1, "role": "the defect's own", "place_Å": "0.01 -1.22 0.26", "from_the_nearest_atom_with_the_most_spin_Å": 4.34, "neighbours": "6 O at 1.92 to 2.25 Å", "spin_on_each_atom": {"HSE06": -0.001, "DD-PBE0": -0.001, "r²SCAN": 0.0, "PBEsol": 0.001}, "isotropic_a_MHz": {"HSE06": -0.47, "DD-PBE0": -0.44, "r²SCAN": -0.64, "PBEsol": -0.68}, "axial_b_MHz": {"HSE06": 0.06, "DD-PBE0": 0.04, "r²SCAN": 0.16, "PBEsol": 0.33}, "principal_values_in_HSE06_MHz": [-0.59, -0.49, -0.35], "axis_of_b_in_HSE06": "-0.56 0.23 0.79"}, {"nucleus": "¹⁷O", "count": 1, "role": "the one with the most spin in HSE06", "place_Å": "1.01 2.77 -1.12", "neighbours": "3 Al at 1.87 to 1.95 Å", "spin_on_each_atom": {"HSE06": 0.804, "DD-PBE0": 0.835, "r²SCAN": 0.742, "PBEsol": 0.636}, "spin_in_its_sphere_in_HSE06": {"s": 0.012, "p": 0.656}, "isotropic_a_MHz": {"HSE06": -16.8, "DD-PBE0": -18.9, "r²SCAN": -31.6, "PBEsol": -9.02}, "core's_part_of_a_in_HSE06_MHz": 34.8, "axial_b_MHz": {"HSE06": -41.2, "DD-PBE0": -42.6, "r²SCAN": -38.3, "PBEsol": -31.9}, "principal_values_in_HSE06_MHz": [-99.1, 24.9, 23.9], "axis_of_b_in_HSE06": "0.60 0.80 0.06", "quadrupole_coupling_eQVzz/h_MHz": {"HSE06": -13.3, "DD-PBE0": -13.9, "r²SCAN": -12.0, "PBEsol": -9.37}, "η_in_HSE06": 0.19}, {"nucleus": "¹⁷O", "count": 1, "place_Å": "-1.89 1.34 -1.12", "from_the_nearest_atom_with_the_most_spin_Å": 3.23, "neighbours": "3 Al at 1.89 to 1.95 Å", "spin_on_each_atom": {"HSE06": 0.799, "DD-PBE0": 0.831, "r²SCAN": 0.733, "PBEsol": 0.627}, "spin_in_its_sphere_in_HSE06": {"s": 0.012, "p": 0.653}, "isotropic_a_MHz": {"HSE06": -17.0, "DD-PBE0": -19.1, "r²SCAN": -31.6, "PBEsol": -9.2}, "core's_part_of_a_in_HSE06_MHz": 34.6, "axial_b_MHz": {"HSE06": -40.9, "DD-PBE0": -42.4, "r²SCAN": -37.9, "PBEsol": -31.5}, "principal_values_in_HSE06_MHz": [-98.8, 24.3, 23.4], "axis_of_b_in_HSE06": "0.99 -0.13 -0.01", "quadrupole_coupling_eQVzz/h_MHz": {"HSE06": -13.2, "DD-PBE0": -13.9, "r²SCAN": -11.9, "PBEsol": -9.29}, "η_in_HSE06": 0.24}, {"nucleus": "¹⁷O", "count": 1, "place_Å": "-0.87 2.65 1.29", "from_the_nearest_atom_with_the_most_spin_Å": 3.06, "neighbours": "3 Al at 1.84 to 2.00 Å", "spin_on_each_atom": {"HSE06": 0.739, "DD-PBE0": 0.78, "r²SCAN": 0.665, "PBEsol": 0.57}, "spin_in_its_sphere_in_HSE06": {"s": 0.012, "p": 0.608}, "isotropic_a_MHz": {"HSE06": -16.5, "DD-PBE0": -18.7, "r²SCAN": -28.7, "PBEsol": -8.1}, "core's_part_of_a_in_HSE06_MHz": 32.4, "axial_b_MHz": {"HSE06": -38.6, "DD-PBE0": -40.6, "r²SCAN": -35.1, "PBEsol": -29.4}, "principal_values_in_HSE06_MHz": [-93.8, 22.2, 22.1], "axis_of_b_in_HSE06": "-0.54 0.35 0.77", "quadrupole_coupling_eQVzz/h_MHz": {"HSE06": -11.9, "DD-PBE0": -12.8, "r²SCAN": -10.4, "PBEsol": -8.1}, "η_in_HSE06": 0.29}, {"nucleus": "¹⁷O", "count": 1, "place_Å": "-1.47 3.95 3.20", "from_the_nearest_atom_with_the_most_spin_Å": 5.12, "neighbours": "4 Al at 1.88 to 2.05 Å", "spin_on_each_atom": {"HSE06": 0.196, "DD-PBE0": 0.173, "r²SCAN": 0.21, "PBEsol": 0.217}, "spin_in_its_sphere_in_HSE06": {"s": 0.005, "p": 0.173}, "isotropic_a_MHz": {"HSE06": -10.7, "DD-PBE0": -11.3, "r²SCAN": -13.1, "PBEsol": -6.83}, "core's_part_of_a_in_HSE06_MHz": 9.41, "axial_b_MHz": {"HSE06": -11.3, "DD-PBE0": -10.2, "r²SCAN": -11.9, "PBEsol": -11.8}, "principal_values_in_HSE06_MHz": [-33.3, 0.69, 0.62], "axis_of_b_in_HSE06": "-0.18 0.60 0.78", "quadrupole_coupling_eQVzz/h_MHz": {"HSE06": -1.56, "DD-PBE0": -1.27, "r²SCAN": -1.72, "PBEsol": -1.73}, "η_in_HSE06": 0.69}, {"nucleus": "¹⁷O", "count": 1, "place_Å": "3.05 3.84 -1.10", "from_the_nearest_atom_with_the_most_spin_Å": 2.31, "neighbours": "4 Al at 1.85 to 2.09 Å", "spin_on_each_atom": {"HSE06": 0.134, "DD-PBE0": 0.12, "r²SCAN": 0.144, "PBEsol": 0.157}, "spin_in_its_sphere_in_HSE06": {"s": 0.005, "p": 0.118}, "isotropic_a_MHz": {"HSE06": -10.8, "DD-PBE0": -11.4, "r²SCAN": -12.3, "PBEsol": -7.77}, "core's_part_of_a_in_HSE06_MHz": 6.36, "axial_b_MHz": {"HSE06": -7.81, "DD-PBE0": -7.12, "r²SCAN": -8.31, "PBEsol": -8.54}, "principal_values_in_HSE06_MHz": [-26.4, -3.0, -2.92], "axis_of_b_in_HSE06": "0.89 0.45 0.09", "quadrupole_coupling_eQVzz/h_MHz": {"HSE06": 3.41, "DD-PBE0": 3.28, "r²SCAN": 3.37, "PBEsol": 3.39}, "η_in_HSE06": 0.73}, {"nucleus": "¹⁷O", "count": 1, "place_Å": "-3.83 2.56 -1.10", "from_the_nearest_atom_with_the_most_spin_Å": 4.85, "neighbours": "4 Al at 1.87 to 1.99 Å", "spin_on_each_atom": {"HSE06": 0.137, "DD-PBE0": 0.124, "r²SCAN": 0.147, "PBEsol": 0.159}, "spin_in_its_sphere_in_HSE06": {"s": 0.005, "p": 0.121}, "isotropic_a_MHz": {"HSE06": -10.1, "DD-PBE0": -10.9, "r²SCAN": -11.6, "PBEsol": -6.93}, "core's_part_of_a_in_HSE06_MHz": 6.57, "axial_b_MHz": {"HSE06": -8.03, "DD-PBE0": -7.36, "r²SCAN": -8.5, "PBEsol": -8.71}, "principal_values_in_HSE06_MHz": [-26.2, -2.18, -2.02], "axis_of_b_in_HSE06": "0.81 -0.57 -0.14", "quadrupole_coupling_eQVzz/h_MHz": {"HSE06": 3.15, "DD-PBE0": 3.04, "r²SCAN": 3.1, "PBEsol": 3.1}, "η_in_HSE06": 0.72}, {"nucleus": "²⁷Al", "count": 1, "place_Å": "-2.43 2.62 0.25", "from_the_nearest_atom_with_the_most_spin_Å": 3.71, "neighbours": "6 O at 1.83 to 1.96 Å", "spin_on_each_atom": {"HSE06": -0.009, "DD-PBE0": -0.01, "r²SCAN": -0.01, "PBEsol": -0.007}, "spin_in_its_sphere_in_HSE06": {"s": -0.004, "p": -0.007, "d": -0.001}, "isotropic_a_MHz": {"HSE06": -12.3, "DD-PBE0": -12.8, "r²SCAN": -11.7, "PBEsol": -10.2}, "axial_b_MHz": {"HSE06": -0.42, "DD-PBE0": -0.42, "r²SCAN": -0.36, "PBEsol": -0.37}, "principal_values_in_HSE06_MHz": [-13.2, -12.1, -11.7], "axis_of_b_in_HSE06": "0.21 0.82 -0.54", "quadrupole_coupling_eQVzz/h_MHz": {"HSE06": -2.96, "DD-PBE0": -3.05, "r²SCAN": -2.69, "PBEsol": -2.68}, "η_in_HSE06": 0.58}], "agreement_between_methods": {"about": "Each is against HSE06. The overlap is 1 − Σ|s − s′|/Σ(|s| + |s′|) over all atoms, and is 1 where their spins are the same. The counts and the mean are over the shells above that have a principal value of 5 MHz or more in HSE06, and the mean is of the changes' sizes, in the principal value whose axis lies nearest to that of HSE06's largest.", "DD-PBE0": {"overlap_of_the_atoms'_spins": 0.97, "shells_with_the_same_sign_of_a": "7 of 7", "same_strongest_shell": true, "mean_change_in_the_largest_principal_value_percent": 4}, "r²SCAN": {"overlap_of_the_atoms'_spins": 0.93, "shells_with_the_same_sign_of_a": "7 of 7", "same_strongest_shell": true, "mean_change_in_the_largest_principal_value_percent": 8}, "PBEsol": {"overlap_of_the_atoms'_spins": 0.84, "shells_with_the_same_sign_of_a": "7 of 7", "same_strongest_shell": true, "mean_change_in_the_largest_principal_value_percent": 17}}, "host_crystal": {"space_group": "R-3c", "primitive_cell_Å": ["-4.7596 0.0000 0.0000", "2.3798 -4.1219 0.0000", "-2.3798 1.3740 4.3321"], "supercell_matrix": [[-2, -3, -1], [0, 2, -1], [3, 0, -1]], "nearest_image_Å": 12.7}, "run_times": ["a rough start in PBEsol or PBEsol+U, an HSE06 relaxation, and the couplings in HSE06 and then in the three other methods, in VASP (189 atoms): 3,604 s on 16 vCPUs (AMD EPYC).", "a rough start in PBEsol or PBEsol+U and an HSE06 relaxation of the other state, in VASP (189 atoms): 2,987 s on 16 vCPUs (AMD EPYC)."]}